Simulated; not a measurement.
{"formula": "Bi4Se3S3", "space_group": "Pmc2_1", "property": "spin–orbit splittings at the band edges", "method": {"name": "r²SCAN with spin–orbit coupling", "program": "dft", "known_error": "In our tests on 11 semiconductors with no atom heavier than tellurium, r²SCAN's split-off energies were typically 5% under the measured ones (in Carrier and Wei, arXiv:cond-mat/0403409), while its gaps are usually too narrow, and its spin splittings have had only one test against measurement (Sakano et al., arXiv:1205.3005)."}, "notes": ["The bands, and so the gap, were made self-consistent with spin–orbit coupling, with no atom moved.", "Coordinates of k are in the reciprocal axes of the conventional cell.", "The remaining notes are on the crystal's structure and ground state.", "Without spin–orbit coupling, the gap in r²SCAN+rVV10 of a compound of Pb, Bi or Po can be far wider than the real one, as it is in PbTe and Bi₂Te₃.", "With spin–orbit coupling a gap in r²SCAN+rVV10 is usually too narrow, so it needn't be nearer the real one than the gap without."], "values": {"r²SCAN_gap_without_the_coupling_eV": 1.41, "r²SCAN_gap_with_the_coupling_eV": 0.88, "valence_top_at": "near k = (0, 0.21, 0)", "conduction_bottom_at": "near k = (0.08, 0, 0)", "valence_spin_splitting_meV": 19, "conduction_spin_splitting_meV": 27}, "structure": {"cell": {"a": 4.062, "b": 11.312, "c": 11.572}, "sites": [["Bi", "2a", 0, 0.0877, 0], ["Bi", "2a", 0, 0.2911, 0.3265], ["Bi", "2b", 0.5, 0.2114, 0.6505], ["Bi", "2b", 0.5, 0.4215, 0.9702], ["Se", "2a", 0, 0.0469, 0.7099], ["Se", "2a", 0, 0.3846, 0.5433], ["Se", "2b", 0.5, 0.1177, 0.4337], ["S", "2a", 0, 0.3075, 0.8651], ["S", "2b", 0.5, 0.1991, 0.1063], ["S", "2b", 0.5, 0.4456, 0.2738]], "relaxed_in": "r²SCAN+rVV10", "starting_structure": "a calculated one from the Materials Project"}, "ground_state": {"method": "r²SCAN+rVV10", "program": "dft", "energy_above_hull_meV_per_atom": 11, "magnetic_order": "none"}, "notes_on_the_results": {"notes": ["Without the coupling, neither edge is a threefold level that lies clear of the other bands, so no split-off energy is given.", "Spins at the valence edge: the band's two branches lie 19 meV apart. The edge lies 0.116 Å⁻¹ from Γ, where time reversal makes them meet, and 76 meV higher than the band there. That is more than the splitting, so the edge has been moved by something else, and no linear coefficient describes it. Close to Γ the band's branches part by 2αk, with α of 0.16 eV Å along [0 1 0] and next to nothing across it, which doesn't count as the edge's.", "Spins at the conduction edge: the band's two branches lie 27 meV apart. The edge lies 0.129 Å⁻¹ from Γ, where time reversal makes them meet, and 52 meV lower than the band there. That is more than the splitting, so the edge has been moved by something else, and no linear coefficient describes it. Close to Γ the band's branches part by 2αk, with α of 0.09 eV Å along [1 0 0], 0.06 along [0 1 0], and next to nothing at right angles to both, which doesn't count as the edge's."]}, "run_times": {"this_property": ["r²SCAN single point, 2 runs (20 atoms): 25 s (20 k-points) and 49 s (84 k-points) on 4 vCPUs (AMD EPYC).", "r²SCAN single point with band energies, 2 runs (20 atoms, 20 k-points): 19 s (bands at 18 k-points) and 28 s (bands at 59 k-points) on 16 vCPUs (AMD EPYC).", "r²SCAN single point with band energies (20 atoms, 20 k-points, bands at 7 k-points): 31 s on 4 vCPUs (AMD EPYC).", "r²SCAN+SOC single point with band energies (20 atoms, 20 k-points, with a search for the band edges over many further k-points): 3.0 min on 16 vCPUs (AMD EPYC).", "Together these used 68 vCPU-minutes."]}}